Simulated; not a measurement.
{"formula": "Cu2IrGa", "space_group": "F-43m", "property": "plasma frequency and Fermi velocity", "method": {"name": "r²SCAN", "program": "The DFT code and BoltzTraP2 26.3.1", "known_error": "In our tests on 28 metals, its plasma frequencies missed the measured ones by 13% in the median and were mostly too high, most of all in the magnets Fe and FeSn, at 1.7 and 2.6 times the measured."}, "notes": ["BoltzTraP2 interpolated the bands from 145 irreducible k-points. The sums over the Fermi surface are at 300 K, without spin–orbit coupling. The plasma frequency is Drude's, unscreened. All electrons are taken to have one mean free path λ, which isn't calculated. Correlations that make electrons heavier are left out."], "caution": "The crystal's structure or ground state is in some doubt; see the notes after the results.", "structure": {"cell": {"a": 5.905}, "sites": [["Cu", "4a", 0, 0, 0], ["Cu", "4c", 0.25, 0.25, 0.25], ["Ir", "4b", 0.5, 0.5, 0.5], ["Ga", "4d", 0.75, 0.75, 0.75]], "relaxed_in": "r²SCAN", "starting_structure": "a calculated one from the Open Quantum Materials Database"}, "values": {"plasma_frequency_eV": 6.81, "rms_fermi_velocity_1e5_m_per_s": 8.08, "resistivity_times_mean_free_path_1e-16_ohm_m2": 8.93}, "ground_state": {"method": "r²SCAN", "program": "dft", "energy_above_hull_meV_per_atom": 64, "magnetic_order": "none"}, "notes_on_the_results": {"notes": ["On their own k-mesh, these sums have 0.35 states per eV and atom at the Fermi level.", "The remaining notes are on the crystal's structure and ground state.", "Another structure of this formula, one from Alexandria in space group P4/mmm, lies 49 meV per atom below the crystal."]}, "run_times": {"this_property": ["r²SCAN single point with band energies, 3 runs (4 atoms, 1,024 k-points): from 3 s (bands at 56 k-points) to 8 s (bands at 320 k-points) on 4 vCPUs (AMD EPYC), summing to 15 s.", "BoltzTraP2, band interpolation and Boltzmann transport, 2 runs (4 atoms, 3 bands): 7 s (145 irreducible k-points) and 8 s (56 irreducible k-points) on 4 vCPUs (AMD EPYC).", "Together these used 2.0 vCPU-minutes."]}}